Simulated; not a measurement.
{"formula": "SnAs2Te4", "space_group": "R-3m", "property": "refractive index and optical absorption", "method": {"name": "r²SCAN+rVV10 by independent particles, moved to HSE06's gap, without excitons, local fields, phonons or spin–orbit coupling", "program": "dft", "known_error": "In our test on PbTe, whose gap spin–orbit coupling nearly closes, this method falsely made it a solar cell of 28% efficiency."}, "notes": ["Local fields would lower the index and the absorption most for light polarised perpendicular to its layers. In our tests on four layered semiconductors, that index less the one within the layers was 0.2 to 0.6 too high, so a large birefringence may be half the real one, and a small one many times too small or of the wrong sign.", "Coordinates of k are in the reciprocal axes of the conventional cell.", "The remaining notes are on the crystal's structure and ground state.", "The ground state's two gaps alone don't show whether spin–orbit coupling has inverted the bands.", "With spin–orbit coupling a gap in r²SCAN+rVV10 is usually too narrow, unless the bands are inverted, so it needn't be nearer the real one than the gap without."], "caution": "Some of these results are doubtful; see the notes after them.", "values": {"refractive_index_at_long_wavelengths": 7.55, "electronic_permittivity": 57.0, "refractive_index_at_589_nm": 4.55, "refractive_index_at_589_nm_by_polarisation": {"across c": 4.42, "along c": 4.84}, "birefringence_at_long_wavelengths": 0.535, "birefringence_at_589_nm": 0.422, "abbe_number": null, "onset_of_direct_absorption_at_1_per_μm_eV": 0.5, "onset_above_band_gap_eV": 0.08, "onset_of_direct_absorption_at_10_per_μm_eV": 0.71, "direct_absorption_at_589_nm_per_μm": 120, "efficiency_of_an_ideal_solar_cell_0.5_μm_thick_by_direct_absorption_percent": 10.8}, "structure": {"cell": {"a": 4.167, "c": 40.628}, "sites": [["Sn", "3a", 0, 0, 0], ["As", "6c", 0, 0, 0.4265], ["Te", "6c", 0, 0, 0.1304], ["Te", "6c", 0, 0, 0.2852]], "relaxed_in": "r²SCAN+rVV10", "starting_structure": "a calculated one from the Alexandria database"}, "ground_state": {"method": "r²SCAN+rVV10", "program": "dft", "energy_above_hull_meV_per_atom": 30, "magnetic_order": "none"}, "notes_on_the_results": {"notes": ["Spin–orbit coupling takes much of HSE06's gap, so this spectrum, which lacks it, may be far from the real one.", "Every transition is moved up by 0.17 eV, which makes the least direct gap 0.50 eV, as in HSE06. The band gap in HSE06 is 0.42 eV, and without phonons nothing is absorbed between the two.", "The transition across r²SCAN+rVV10's least direct gap, at a point near k = (0.15, 0, 0.74), is allowed: its Kane energy 2|p|²/m is 1.99 eV, as a mean over polarisations (0.02 across c and 5.9 along c).", "Up to 8 eV, the mean ε₂, smoothed, has a peak of 89 at 1.5 eV.", "Light of 589 nm lies above the direct gap, so the index there is the real part of a complex one, which we haven't tested and which can change fast with the wavelength. The mean index doesn't rise from 656 nm to 486, where it is 4.91 and 2.72, so it has no Abbe number.", "Sunlight (AM1.5G) offers 66.8 mA/cm² above the band gap of 0.42 eV, of which a film 500 nm thick on a mirror, with no reflection at its front, absorbs 66.4 by direct transitions. With only the radiative loss of a perfect absorber with that gap, a film's efficiency would be 10.8%.", "Spin–orbit coupling, which is left out, narrows the least direct gap by 0.07 eV, and may move the onsets by as much. A solar cell's efficiency could be far from this one.", "Spin–orbit coupling may invert these bands, which would make this spectrum's edge false.", "The onsets share the error of HSE06's gap. In our tests on 27 semiconductors to which it gave under 1 eV, HSE06 missed the measured gap by 0.2 eV on average.", "The remaining notes are on the crystal's structure and ground state.", "In r²SCAN+rVV10, a gap as narrow as this crystal's is often half the real one, or less."]}, "run_times": {"this_property": ["HSE06 single point with band energies, 4 runs (7 atoms, 100 k-points): from 26 s (bands at 12 k-points) to 44 s (bands at 11 k-points) on 16 vCPUs (AMD EPYC), summing to 2.2 min.", "r²SCAN+rVV10 single point with independent-particle optics, 2 runs (7 atoms, 169 k-points): 27 s (1 k-point for the optics, 10 empty bands) and 8.3 min (37 empty bands) on 4 vCPUs (AMD EPYC).", "Together these used 70 vCPU-minutes."]}}